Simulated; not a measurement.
{"formula": "Ag2HfF8", "space_group": "P-3m1", "property": "electric field gradients and quadrupole couplings", "method": {"name": "r²SCAN", "program": "dft", "known_error": "In our tests on 74 crystals, none a known magnet or with a U, 83 quadrupole couplings lay typically 10% from the measured ones, but small ones can be far off, and in four salts with nearly degenerate d orbitals Fe's Mössbauer splittings were mostly 1.6 to 3 times too large."}, "notes": ["The gradients are for atoms at rest. Vzz is the tensor's principal value of largest size. A coupling is the size of eQVzz/h, for the isotope's tabulated quadrupole moment Q (Stone, IAEA, INDC(NDS)-0833, 2021). A site's number counts its element's sites in the structure's order.", "Spin–orbit coupling is left out, which can move the gradients at and beside Hf. In our tests it moved some heavy elements' by next to nothing, and Bi's in Bi₂Se₃ by over half.", "The gradients are those of the magnetic state, whose order, uneven filling of the orbitals or slight distortion can give a site a gradient or an asymmetry that the structure's symmetry forbids. Where it makes a site's atoms differ, the largest is given. An NQR line leaves out the hyperfine field of that order, which would split it.", "The remaining notes are on the crystal's structure and ground state.", "r²SCAN can choose the wrong magnetic order, or give one to a crystal that really has none."], "caution": "The crystal's structure or ground state is in some doubt; see the notes after the results.", "structure": {"cell": {"a": 6.761, "c": 4.156}, "sites": [["Ag", "2d", "1/3", "2/3", 0.262], ["Hf", "1a", 0, 0, 0], ["F", "2d", "1/3", "2/3", 0.7621], ["F", "6i", 0.1449, 0.8551, 0.2547]], "relaxed_in": "r²SCAN", "starting_structure": "a calculated one from the Alexandria database"}, "values": {"sites": {"Ag": {"Vzz_1e21_V_per_m2": 25.3, "asymmetry": 0.0}, "Hf": {"Vzz_1e21_V_per_m2": 22.9, "asymmetry": 0.0, "Vzz_axis": "along c", "isotope": "177Hf", "quadrupole_coupling_size_MHz": 1863, "highest_NQR_line_MHz": 399}, "F1": {"Vzz_1e21_V_per_m2": 25.1, "asymmetry": 0.0}, "F2": {"Vzz_1e21_V_per_m2": 9.06, "asymmetry": 0.07}}}, "ground_state": {"method": "r²SCAN", "program": "dft", "energy_above_hull_meV_per_atom": 121, "magnetic_order": "antiferromagnetic"}, "notes_on_the_results": {"notes": ["The remaining notes are on the crystal's structure and ground state.", "Without a U, the gap in r²SCAN of a compound with moments on an open d shell can be several times too narrow."]}, "run_times": {"this_property": ["r²SCAN single point with electric field gradients (22 atoms, 144 k-points, spin-polarised): 24 s on 16 vCPUs (AMD EPYC)."]}}